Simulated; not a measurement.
{"formula": "BaLa5Cr5TiO18", "space_group": "P3", "property": "effective masses", "method": {"name": "r²SCAN+U without spin–orbit coupling or phonons, as the bare bands' conductivity masses, averaged over each edge's carriers at 300 K", "program": "The DFT code and BoltzTraP2 26.3.1"}, "notes": ["A carrier's mass is the harmonic mean over directions.", "The distance to the next band is the least at one k-point, among the states within 0.1 eV of the edge.", "A density-of-states mass is that of one band with both spins which would hold as many carriers.", "The moments are held in their order, which a real crystal may have lost at 300 K. Another order, even of nearly the same energy, can halve or double a heavy mass.", "Values are capped at 50 mₑ. A heavier mass is only rough, and the interpolation's noise can make it far too light.", "The calculated cell is nearly 6 copies of a smaller one. That folds the bands, so the next band can be the same one, brought from another wavevector.", "These masses can depend strongly on the U, and with the same U two codes differed by a quarter in one of our tests. Real carriers in such a crystal may hop as small polarons, which are left out.", "The remaining notes are on the crystal's structure and ground state.", "In our tests on oxides, the gap in r²SCAN with a U missed measured ones by 0.5 eV on average, and was about as often too wide as too narrow.", "r²SCAN+U can choose the wrong magnetic order, or give one to a crystal that really has none."], "caution": "Some of these results are doubtful; see the notes after them.", "values": {"electron_mass_mₑ": 4.6, "electron_masses_by_direction_mₑ": {"in the ab plane": 3.1, "along c": "over 50"}, "electron_density_of_states_mass_mₑ": 7.2, "effective_density_of_conduction_states_at_300_K_per_cm3": 4.9e+20, "distance_to_the_next_conduction_band_of_its_spin_eV": 0.0, "distance_to_the_conduction_bottom_of_the_other_spin_eV": 0.13, "hole_mass_mₑ": 10, "hole_masses_by_direction_mₑ": {"in the ab plane": 6.9, "along c": "over 50"}, "hole_density_of_states_mass_mₑ": 8.5, "effective_density_of_valence_states_at_300_K_per_cm3": 6.2e+20, "distance_to_the_next_valence_band_of_its_spin_eV": 0.02, "distance_to_the_valence_top_of_the_other_spin_eV": 0.01}, "structure": {"cell": {"a": 5.551, "c": 26.812}, "sites": [["Ba", "1a", 0, 0, 0], ["Ba", "1b", "1/3", "2/3", 0.1711], ["La", "1a", 0, 0, 0.2569], ["La", "1a", 0, 0, 0.5044], ["La", "1a", 0, 0, 0.7518], ["La", "1b", "1/3", "2/3", 0.4221], ["La", "1b", "1/3", "2/3", 0.6694], ["La", "1b", "1/3", "2/3", 0.915], ["La", "1c", "2/3", "1/3", 0.0838], ["La", "1c", "2/3", "1/3", 0.3394], ["La", "1c", "2/3", "1/3", 0.587], ["La", "1c", "2/3", "1/3", 0.8352], ["Cr", "1a", 0, 0, 0.129], ["Cr", "1a", 0, 0, 0.3804], ["Cr", "1a", 0, 0, 0.6278], ["Cr", "1a", 0, 0, 0.8756], ["Cr", "1b", "1/3", "2/3", 0.2979], ["Cr", "1b", "1/3", "2/3", 0.5454], ["Cr", "1b", "1/3", "2/3", 0.7926], ["Cr", "1c", "2/3", "1/3", 0.4629], ["Cr", "1c", "2/3", "1/3", 0.7104], ["Cr", "1c", "2/3", "1/3", 0.9588], ["Ti", "1b", "1/3", "2/3", 0.0434], ["Ti", "1c", "2/3", "1/3", 0.2123], ["O", "3d", 0.0005, 0.4376, 0.5039], ["O", "3d", 0.0008, 0.563, 0.7512], ["O", "3d", 0.1036, 0.7707, 0.5864], ["O", "3d", 0.1065, 0.3321, 0.3387], ["O", "3d", 0.1076, 0.3343, 0.8342], ["O", "3d", 0.1203, 0.7852, 0.0867], ["O", "3d", 0.3334, 0.2291, 0.4215], ["O", "3d", 0.3336, 0.1041, 0.6689], ["O", "3d", 0.3349, 0.1456, 0.1727], ["O", "3d", 0.3428, 0.2304, 0.915], ["O", "3d", 0.4498, 0.4394, 0.258], ["O", "3d", 0.4777, 0.0002, 0.0031]], "relaxed_in": "r²SCAN+U (U = 1 eV on Cr and 1.4 eV on Ti)", "starting_structure": "a calculated one from the Materials Project"}, "ground_state": {"method": "r²SCAN+U", "program": "dft", "energy_above_hull_meV_per_atom": 10, "magnetic_order": "ferrimagnetic"}, "notes_on_the_results": {"notes": ["Electrons: 3.10 mₑ in the ab plane and over 6200 along c, with a harmonic mean of 4.64. Their density-of-states mass, that of one band with both spins which would hold as many carriers as all their valleys do, is 7.24 mₑ. Two bands of one spin meet at the edge, to within 5 meV. The other spin's edge lies about 0.13 eV higher.", "Holes: 6.91 mₑ in the ab plane and 3300 along c, with a harmonic mean of 10.4. Their density-of-states mass, that of one band with both spins which would hold as many carriers as all their valleys do, is 8.50 mₑ. At the edge's own wavevector, the next band of its spin lies 0.09 eV lower. Among the states within 0.1 eV of the edge, that vertical distance falls to about 0.02 eV. The other spin's edge lies about 0.01 eV lower.", "The remaining notes are on the crystal's structure and ground state.", "The crystal's relaxation began in space group P1 with 60 atoms in the primitive cell, and ended within 0.03 Å of the higher symmetry of space group P3.", "Its opposed Cr moments are equal, as in an antiferromagnet, and it counts as ferrimagnetic only because no symmetry relates their sites."], "on_the_method": {"known_error": "We have no test on magnets or on bands as narrow as its electrons' and holes', whose masses depend strongly on the functional and the U, and whose real carriers often hop as small polarons."}}, "run_times": {"this_property": ["r²SCAN+U single point with band energies, 10 runs (60 atoms, 98 k-points, spin-polarised): from 6.0 min (bands at 1 k-point) to 38 min (bands at 160 k-points) on 16 vCPUs, summing to 2.9 h.", "BoltzTraP2, band interpolation and Boltzmann transport (60 atoms, 41 bands, 576 irreducible k-points): 13 s on 4 vCPUs (AMD EPYC).", "Together these used 47 vCPU-hours."]}}